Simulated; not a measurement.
{"formula": "C2H2BrN3Zn", "space_group": "P2_1/c", "property": "band gap under pressure", "method": {"name": "r²SCAN+rVV10, from cells of slightly less and more volume with the shape and atoms relaxed, at 0 K", "program": "dft", "known_error": "In our tests of r²SCAN on nine mostly stiff crystals without moments, the gap's dE/d ln V was on average 1.0 eV from the measured one and its dE/dP 7 meV per GPa, though a soft crystal's error per GPa can be many times that."}, "notes": ["Its molecules, chains or layers are only weakly bound to one another, so the modulus, and any slope per GPa, is rough.", "The remaining notes are on the crystal's structure and ground state.", "The gap in r²SCAN+rVV10 is typically 20 to 30% too narrow, by our tests."], "caution": "Some of these results are doubtful; see the notes after them.", "values": {"gap_slope_with_pressure_meV_per_GPa": 30.5, "gap_slope_with_log_volume_eV": -0.44, "least_direct_gap_slope_with_log_volume_eV": -0.76, "hydrostatic_bulk_modulus_GPa": 14.6}, "structure": {"cell": {"a": 6.256, "b": 9.613, "c": 9.727, "beta": 115.69}, "sites": [["Zn", "4e", 0.2287, 0.0739, 0.1806], ["C", "4e", 0.0402, 0.6793, 0.7732], ["C", "4e", 0.2364, 0.2506, 0.4336], ["N", "4e", 0.0419, 0.5974, 0.6647], ["N", "4e", 0.1309, 0.2239, 0.2834], ["N", "4e", 0.137, 0.1428, 0.9691], ["H", "4e", 0.1589, 0.6667, 0.8928], ["H", "4e", 0.3814, 0.1912, 0.5164], ["Br", "4e", 0.3588, 0.5495, 0.181]], "relaxed_in": "r²SCAN+rVV10", "starting_structure": "a measured one from the Crystallography Open Database"}, "ground_state": {"method": "r²SCAN+rVV10", "program": "dft", "energy_above_hull_meV_per_atom": 115, "band_gap_eV": 4.83, "magnetic_order": "none"}, "notes_on_the_results": {"notes": ["With 2% less and more volume (steps of 0.02 in ln V), and the shape and atoms relaxed, the pressure changes by +0.30 and −0.28 GPa, which is a bulk modulus of 14.6 GPa. Each 1% of volume changes a by 0.49%, b by 0.12% and c by 0.35%, and the angles too.", "The r²SCAN+rVV10 gap changes by +6 meV when squeezed and by −11 meV when stretched, so dE/d ln V is −0.44 eV and dE/dP is 30.5 meV per GPa. The two sides differ, so that slope is rough.", "The least direct gap changes by +12 meV when squeezed and by −19 meV when stretched, so its dE/d ln V is −0.76 eV and its dE/dP is 51.8 meV per GPa. The two sides differ, so that slope is rough.", "A slope of under 1 eV in the volume is within the method's error, so even its sign is unsure."]}, "run_times": {"this_property": ["r²SCAN+rVV10 relaxation in a fixed cell, 9 runs (36 atoms, 72 k-points): from 18 s (1 step) to 47 s (8 steps) on 16 vCPUs (AMD EPYC), summing to 5.0 min.", "r²SCAN+rVV10 single point with band energies, 3 runs (36 atoms, 20 k-points): from 23 s (bands at 76 k-points) to 25 s (bands at 75 k-points) on 16 vCPUs (AMD EPYC), summing to 72 s.", "Together these used 1.7 vCPU-hours."]}}